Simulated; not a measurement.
{"subject": "Diffusion of Ni in place of Si, with one Si vacancy, along the (114)[1-10] symmetric tilt boundary of WSi2 (C11b)", "series": ["Vacancies, alone or with a guest, diffusing along the (114)[1-10] symmetric tilt boundary of WSi2 (C11b), in which the moving element changes", "Diffusion of Ni in place of Si, with one Si vacancy, along grain boundaries of WSi2 (C11b), in which the boundary changes"], "method": "Plane-wave PAW r²SCAN, at a cutoff of 480 eV, with no spin–orbit coupling, zero-point energy, tunnelling or entropy. The periodic cell has 144 sites and one defect, 9.1 Å from its images. Its size is fixed, as are the atoms at its second boundary, 12.0 Å away. The perfect crystal's cell has 81 sites, and meshes that are about as dense. The perfect crystal's lowest form was also relaxed in r²SCAN in a cell of 432 sites. That changes its lowest energy by -0.75 eV in r²SCAN, -0.67 eV in PBEsol and -0.65 eV in RPBE, and the segregation energies count from there. The perfect crystal's barriers are still the smaller cell's. A learned potential proposed the defect's forms and the hops between them, some of several atoms at once, within about 4.5 Å of the boundary. An optimiser of ours then relaxed on r²SCAN's forces the forms that might be lowest, and the forms and saddles of the lowest routes, aiming at 0.03 eV/Å, on 4 k-points and with a Gaussian smearing of 0.25 eV. It passed by those of the host's hops that the potential, corrected by the case's DFT results, put about 0.3 eV or more under their route's top. Hops in which atoms pass from site to site in a ring round the cell, or that take an antisite about half its width from the rest of the defect, were left out. Each relaxed hop was traced from end to end, in steps that move no atom by more than about 1 Å, so a short one may have no points but its ends and its top. No frequencies were calculated. Each energy is a single point on 29 k-points, with a search for lower electronic states, extrapolated from a smearing of 0.15 eV. There the program solves a few k-points and interpolates to the rest, and the search's trials take a coarser mesh. The other methods are such single points on r²SCAN's deciding structures, on 29 k-points, scaled to their own volume of WSi2: PBEsol (360 eV, lengths × 0.9988) and RPBE (360 eV, lengths × 1.011). Lengths, charges and moments are r²SCAN's. A route is a chain of hops that carries Ni on without end, at least partly along the named direction, and its migration barrier is its highest point over that defect's lowest form. A guest and its vacancy or extra atom travel together, within about half the cell's width, so routes on which they part are left out. Of the host's atoms only Si was sent from site to site, so forms and routes with antisites weren't sought, though any that turned up count. They could raise or lower the barrier. Each migration barrier counts from the lowest state in its own cell, so where the boundary binds the mover it can have a higher one than the crystal and still carry more.", "known_errors": "In random cases without a gap, a second search, twice as hard and on another potential, changed the easiest direction's value by 0.03 eV on average (2% of the mean value), and by over 0.1 eV in 4 of 32, and the other direction's by 0.02 eV on average (1% of the mean value), and by over 0.1 eV in 3 of 32. In tests, mostly of metals' grain boundaries, a new search in a cell of about twice the area changed the easiest direction's value by 0.15 eV on average (8% of the mean value), and by over 0.1 eV in 7 of 12, and the other direction's by 0.13 eV on average (6% of the mean value), and by over 0.1 eV in 3 of 11. One ordered boundary or interface at 0 K isn't a real one, which is more disordered and has many routes. In MoSi2 and WSi2 a defect's energy can converge slowly with the cell's size. So a weak binding's sign may differ at a lower coverage. ", "lab_check": "Too few measurements could be compared to pass or fail our migration barriers in conducting compounds. The mean error of r²SCAN was 1.56 eV for 3 loosely measured activation energies of guests in films of TiN (205% of their size, with all of ours too high). Such measurements disagree widely, and a film may have open gaps between its grains.", "clean_boundary": {"method": "r²SCAN", "crystal": "C11b", "disorientation_deg": 81.48, "energy_J_m2": 2.038, "excess_volume_A": 0.17, "work_of_separation_J_m2": 3.56, "roomiest_hole_radius_A": 2.04, "roomiest_hole_radius_in_the_bulk_A": 1.74, "repeat_in_coincidence_cells": 1, "found_by": "A search of 1,028 trials on interatomic potentials, ranked by the learned PET-MAD, varied the grains' slide, the boundary's number of atoms and its repeat, at the crystal's composition. r²SCAN relaxed the lowest candidates, and this is the lowest of those that ended soundly, or the simplest that ties with it. Another form lies within 3% of its energy."}, "in_the_perfect_crystal": [{"defect": "Ni in place of Si, with one Si vacancy", "searched": {"PET-MAD": {"starts": 42, "forms": 12, "paths": 22}, "r²SCAN": {"forms": 8, "paths": 2}}, "forms": [{"form": "A", "Ni": {"neighbours_A": {"Si": [2.47, 2.48, 2.48, 2.48, 2.55, 3.17, 3.17, 3.18, 3.18], "W": [2.61, 2.68, 2.68, 2.68, 2.69]}, "next_atom_beyond_those_A": 4.1, "Voronoi_volume_A3": 12.8, "from_the_nearest_Si_site_A": 0.07, "Bader_charge_e": -0.28, "moment_muB": 0.0}, "emptiest_Si_site_before_it_was_emptied": {"neighbours_A": {"Si": [2.58, 2.63, 2.63, 2.63, 2.63, 3.21, 3.21, 3.21, 3.21], "W": [2.61, 2.61, 2.61, 2.61, 2.61]}, "next_atom_beyond_those_A": 4.12, "Voronoi_volume_A3": 13.4}, "nearest_atom_to_that_site_now_A": 2.44, "Ni_to_that_A": 6.45, "over_the_lowest_form_eV": {"r²SCAN": 0.0}}, {"form": "B", "Ni": {"neighbours_A": {"Si": [2.47, 2.47, 2.49, 2.49, 2.55, 3.18, 3.18, 3.19, 3.19], "W": [2.62, 2.63, 2.68, 2.68, 2.69]}, "next_atom_beyond_those_A": 4.11, "Voronoi_volume_A3": 12.8, "from_the_nearest_Si_site_A": 0.06, "Bader_charge_e": -0.28, "moment_muB": 0.0}, "emptiest_Si_site_before_it_was_emptied": {"neighbours_A": {"Si": [2.58, 2.63, 2.63, 2.63, 2.63, 3.21, 3.21, 3.21, 3.21], "W": [2.61, 2.61, 2.61, 2.61, 2.61]}, "next_atom_beyond_those_A": 4.12, "Voronoi_volume_A3": 13.4}, "nearest_atom_to_that_site_now_A": 2.46, "Ni_to_that_A": 5.25, "over_the_lowest_form_eV": {"r²SCAN": 0.03}}, {"form": "C", "Ni": {"neighbours_A": {"Si": [2.48, 2.48, 2.48, 2.48, 2.54, 3.18, 3.18, 3.19, 3.19], "W": [2.62, 2.69, 2.69, 2.69, 2.69]}, "next_atom_beyond_those_A": 4.06, "Voronoi_volume_A3": 12.9, "from_the_nearest_Si_site_A": 0.07, "Bader_charge_e": -0.28, "moment_muB": 0.17}, "emptiest_Si_site_before_it_was_emptied": {"neighbours_A": {"Si": [2.58, 2.63, 2.63, 2.63, 2.63, 3.21, 3.21, 3.21, 3.21], "W": [2.61, 2.61, 2.61, 2.61, 2.61]}, "next_atom_beyond_those_A": 4.12, "Voronoi_volume_A3": 13.4}, "nearest_atom_to_that_site_now_A": 2.45, "Ni_to_that_A": 6.36, "over_the_lowest_form_eV": {"r²SCAN": 0.07}}, {"form": "D", "Ni": {"neighbours_A": {"Si": [2.43, 2.43, 2.58, 2.6, 3.02, 3.02], "W": [2.62, 2.62, 2.7, 2.7, 2.78]}, "next_atom_beyond_those_A": 3.27, "Voronoi_volume_A3": 14.5, "from_the_nearest_Si_site_A": 0.15, "Bader_charge_e": -0.18, "moment_muB": 0.46}, "emptiest_Si_site_before_it_was_emptied": {"neighbours_A": {"Si": [2.58, 2.63, 2.63, 2.63, 2.63, 3.21, 3.21, 3.21, 3.21], "W": [2.61, 2.61, 2.61, 2.61, 2.61]}, "next_atom_beyond_those_A": 4.12, "Voronoi_volume_A3": 13.4}, "nearest_atom_to_that_site_now_A": 2.46, "Ni_to_that_A": 2.48, "over_the_lowest_form_eV": {"r²SCAN": 0.16}}, {"form": "E", "Ni": {"neighbours_A": {"Si": [2.4, 2.41, 2.49, 2.54, 2.54], "W": [2.64, 2.64, 2.67, 2.72, 2.72]}, "next_atom_beyond_those_A": 3.17, "Voronoi_volume_A3": 12.9, "from_the_nearest_Si_site_A": 0.1, "Bader_charge_e": -0.33, "moment_muB": 0.26}, "emptiest_Si_site_before_it_was_emptied": {"neighbours_A": {"Si": [2.58, 2.63, 2.63, 2.63, 2.63, 3.21, 3.21, 3.21, 3.21], "W": [2.61, 2.61, 2.61, 2.61, 2.61]}, "next_atom_beyond_those_A": 4.12, "Voronoi_volume_A3": 13.4}, "nearest_atom_to_that_site_now_A": 2.44, "Ni_to_that_A": 3.12, "over_the_lowest_form_eV": {"r²SCAN": 0.33}}], "main_hops": [{"hop": 1, "between_forms": ["D", "D"], "atoms_that_move_A": [["Ni", 2.33]], "Ni_at_the_top": {"neighbours_A": {"Si": [2.44, 2.45, 2.65, 2.65, 3.0, 3.05], "W": [2.46, 2.48, 2.92, 2.92]}, "next_atom_beyond_those_A": 3.51, "Voronoi_volume_A3": 15.8, "Bader_charge_e": -0.08, "moment_muB": 0.55}, "top_over_its_two_ends_eV": {"r²SCAN": [0.29, 0.29]}, "top_over_the_lowest_form_eV": {"r²SCAN": 0.45}}, {"hop": 2, "between_forms": ["E", "D"], "atoms_that_move_A": [["Si", 2.31]], "Si_at_the_top": {"neighbours_A": {"Si": [2.36], "W": [2.39, 2.44], "Ni": [2.39]}, "next_atom_beyond_those_A": 2.76, "Voronoi_volume_A3": 16.1, "Bader_charge_e": 0.07, "moment_muB": 0.0}, "top_over_its_two_ends_eV": {"r²SCAN": [0.21, 0.37]}, "top_over_the_lowest_form_eV": {"r²SCAN": 0.53}}], "lowest_route_in_any_direction": {"hops_in_a_repeat": 10, "repeat_A": 4.54, "highest_hop": 2, "migration_barrier_eV": {"r²SCAN": 0.53, "PBEsol": 0.54, "RPBE": 0.47}}}], "at_the_boundary": [{"defect": "Ni in place of Si, with one Si vacancy", "searched": {"PET-MAD": {"starts": 292, "forms": 332, "paths": 787}, "r²SCAN": {"forms": 40, "paths": 20, "further_tops_looked_at": 20}}, "forms": [{"form": "A", "Ni": {"height_A": 0.36, "neighbours_A": {"Si": [2.18, 2.25, 2.28, 2.36, 2.4], "W": [2.59, 2.67]}, "next_atom_beyond_those_A": 2.8, "Voronoi_volume_A3": 12.3, "from_the_nearest_Si_site_A": 0.37, "Bader_charge_e": -0.75, "moment_muB": 0.0}, "emptiest_Si_site_before_it_was_emptied": {"height_A": 0.21, "neighbours_A": {"Si": [2.33, 2.33, 2.53, 2.56, 2.79, 3.0], "W": [2.45, 2.55, 2.67, 2.94]}, "next_atom_beyond_those_A": 3.39, "Voronoi_volume_A3": 13.5}, "nearest_atom_to_that_site_now_A": 1.67, "Ni_to_that_A": 4.73, "host_atoms_well_off_their_sites": 2, "over_the_lowest_form_eV": {"r²SCAN": 0.0}}, {"form": "B", "Ni": {"height_A": 0.74, "neighbours_A": {"Si": [2.17, 2.24, 2.27, 2.37, 2.43], "W": [2.58, 2.7, 2.76]}, "next_atom_beyond_those_A": 3.02, "Voronoi_volume_A3": 12.2, "from_the_nearest_Si_site_A": 1.61, "Bader_charge_e": -0.79, "moment_muB": 0.0}, "emptiest_Si_site_before_it_was_emptied": {"height_A": 0.21, "neighbours_A": {"Si": [2.33, 2.33, 2.53, 2.56, 2.79, 3.0], "W": [2.45, 2.55, 2.67, 2.94]}, "next_atom_beyond_those_A": 3.39, "Voronoi_volume_A3": 13.5}, "nearest_atom_to_that_site_now_A": 1.58, "Ni_to_that_A": 2.76, "host_atoms_well_off_their_sites": 2, "over_the_lowest_form_eV": {"r²SCAN": 0.04}}, {"form": "C", "Ni": {"height_A": 0.38, "neighbours_A": {"Si": [2.18, 2.26, 2.28, 2.34, 2.4], "W": [2.6, 2.69]}, "next_atom_beyond_those_A": 2.81, "Voronoi_volume_A3": 12.3, "from_the_nearest_Si_site_A": 0.38, "Bader_charge_e": -0.74, "moment_muB": 0.0}, "emptiest_Si_site_before_it_was_emptied": {"height_A": 0.21, "neighbours_A": {"Si": [2.33, 2.33, 2.53, 2.56, 2.79, 3.0], "W": [2.45, 2.55, 2.67, 2.94]}, "next_atom_beyond_those_A": 3.39, "Voronoi_volume_A3": 13.5}, "nearest_atom_to_that_site_now_A": 1.42, "Ni_to_that_A": 4.37, "host_atoms_well_off_their_sites": 1, "over_the_lowest_form_eV": {"r²SCAN": 0.11}}, {"form": "D", "Ni": {"height_A": 0.71, "neighbours_A": {"Si": [2.17, 2.24, 2.27, 2.33, 2.43], "W": [2.6, 2.69, 2.7]}, "next_atom_beyond_those_A": 3.09, "Voronoi_volume_A3": 12.4, "from_the_nearest_Si_site_A": 1.61, "Bader_charge_e": -0.81, "moment_muB": 0.0}, "emptiest_Si_site_before_it_was_emptied": {"height_A": 0.21, "neighbours_A": {"Si": [2.33, 2.33, 2.53, 2.56, 2.79, 3.0], "W": [2.45, 2.55, 2.67, 2.94]}, "next_atom_beyond_those_A": 3.39, "Voronoi_volume_A3": 13.5}, "nearest_atom_to_that_site_now_A": 1.89, "Ni_to_that_A": 1.89, "host_atoms_well_off_their_sites": 3, "over_the_lowest_form_eV": {"r²SCAN": 0.34}}, {"form": "E", "Ni": {"height_A": 3.03, "neighbours_A": {"Si": [2.43, 2.44, 2.45, 2.53, 2.57, 2.87], "W": [2.67, 2.7, 2.7, 2.7, 2.72]}, "next_atom_beyond_those_A": 3.16, "Voronoi_volume_A3": 12.8, "from_the_nearest_Si_site_A": 0.06, "Bader_charge_e": -0.32, "moment_muB": -0.0}, "emptiest_Si_site_before_it_was_emptied": {"height_A": 0.21, "neighbours_A": {"Si": [2.33, 2.33, 2.53, 2.56, 2.79, 3.0], "W": [2.45, 2.55, 2.67, 2.94]}, "next_atom_beyond_those_A": 3.39, "Voronoi_volume_A3": 13.5}, "nearest_atom_to_that_site_now_A": 2.03, "Ni_to_that_A": 4.29, "over_the_lowest_form_eV": {"r²SCAN": 1.98}}, {"form": "F", "Ni": {"height_A": 3.03, "neighbours_A": {"Si": [2.31, 2.38, 2.5, 2.53, 2.57], "W": [2.68, 2.69, 2.71, 2.73, 2.75]}, "next_atom_beyond_those_A": 2.95, "Voronoi_volume_A3": 12.8, "from_the_nearest_Si_site_A": 0.08, "Bader_charge_e": -0.33, "moment_muB": 0.0}, "emptiest_Si_site_before_it_was_emptied": {"height_A": 2.6, "neighbours_A": {"Si": [2.56, 2.58, 2.58, 2.62, 2.63], "W": [2.58, 2.6, 2.62, 2.62, 2.64]}, "next_atom_beyond_those_A": 3.16, "Voronoi_volume_A3": 13.3}, "nearest_atom_to_that_site_now_A": 1.66, "Ni_to_that_A": 4.15, "host_atoms_well_off_their_sites": 1, "over_the_lowest_form_eV": {"r²SCAN": 3.11}}, {"form": "G", "Ni": {"height_A": 1.56, "neighbours_A": {"Si": [2.07], "W": [2.35, 2.46, 2.65, 2.69]}, "next_atom_beyond_those_A": 2.88, "Voronoi_volume_A3": 15.4, "from_the_nearest_Si_site_A": 0.52, "Bader_charge_e": -0.73, "moment_muB": 0.0}, "emptiest_Si_site_before_it_was_emptied": {"height_A": 3.08, "neighbours_A": {"Si": [2.55, 2.63, 2.63, 2.63, 2.63, 3.08, 3.19, 3.2, 3.21], "W": [2.57, 2.61, 2.62, 2.65, 2.65]}, "next_atom_beyond_those_A": 4.09, "Voronoi_volume_A3": 13.4}, "nearest_atom_to_that_site_now_A": 2.12, "Ni_to_that_A": 2.12, "host_atoms_well_off_their_sites": 1, "over_the_lowest_form_eV": {"r²SCAN": 3.56}}, {"form": "H", "Ni": {"height_A": 2.95, "neighbours_A": {"Si": [2.36, 2.39, 2.44, 2.63, 2.65, 2.73], "W": [2.66, 2.7, 2.71, 2.73, 2.78]}, "next_atom_beyond_those_A": 3.2, "Voronoi_volume_A3": 12.9, "from_the_nearest_Si_site_A": 0.19, "Bader_charge_e": -0.32, "moment_muB": 0.0}, "emptiest_Si_site_before_it_was_emptied": {"height_A": 3.08, "neighbours_A": {"Si": [2.55, 2.63, 2.63, 2.63, 2.63, 3.08, 3.19, 3.2, 3.21], "W": [2.57, 2.61, 2.62, 2.65, 2.65]}, "next_atom_beyond_those_A": 4.09, "Voronoi_volume_A3": 13.4}, "nearest_atom_to_that_site_now_A": 2.39, "Ni_to_that_A": 4.67, "over_the_lowest_form_eV": {"r²SCAN": 3.7}}], "main_hops": [{"hop": 1, "between_forms": ["A", "D"], "atoms_that_move_A": [["Ni", 2.01], ["Si", 0.92]], "Ni_at_the_top": {"height_A": 0.55, "neighbours_A": {"Si": [2.23, 2.23, 2.3, 2.71], "W": [2.45, 2.53, 2.54]}, "next_atom_beyond_those_A": 2.81, "Voronoi_volume_A3": 12.5, "Bader_charge_e": -0.58, "moment_muB": -0.0}, "top_over_its_two_ends_eV": {"r²SCAN": [1.94, 1.6]}, "top_over_the_lowest_form_eV": {"r²SCAN": 1.94}}, {"hop": 2, "between_forms": ["G", "E"], "atoms_that_move_A": [["Ni", 2.11], ["Si", 1.53]], "Ni_at_the_top": {"height_A": 1.99, "neighbours_A": {"Si": [2.23], "W": [2.34, 2.48, 2.5, 2.56]}, "next_atom_beyond_those_A": 2.96, "Voronoi_volume_A3": 15.9, "Bader_charge_e": -0.44, "moment_muB": 0.0}, "top_over_its_two_ends_eV": {"r²SCAN": [0.29, 1.87]}, "top_over_the_lowest_form_eV": {"r²SCAN": 3.85}}, {"hop": 3, "between_forms": ["F", "H"], "atoms_that_move_A": [["Si", 2.39], ["Si", 1.03]], "Si_at_the_top": {"height_A": 2.81, "neighbours_A": {"W": [2.37, 2.48, 2.97], "Si": [2.41, 2.65, 2.69, 2.74, 2.82]}, "next_atom_beyond_those_A": 3.22, "Voronoi_volume_A3": 16.1, "Bader_charge_e": 0.08, "moment_muB": 0.0}, "top_over_its_two_ends_eV": {"r²SCAN": [1.32, 0.73]}, "top_over_the_lowest_form_eV": {"r²SCAN": 4.43}}], "lowest_route_along_[1-10]": {"hops_in_a_repeat": 15, "repeat_A": {"[1-10]": 4.54, "[22-1]": 0.0}, "highest_hop": 1, "migration_barrier_eV": {"r²SCAN": 1.94, "PBEsol": 1.84, "RPBE": 1.74}}, "lowest_route_along_[22-1]": {"hops_in_a_repeat": 23, "repeat_A": {"[1-10]": 2.27, "[22-1]": 5.99}, "highest_hop": 3, "migration_barrier_eV": {"r²SCAN": 4.43, "PBEsol": 4.3, "RPBE": 3.99}}}], "result": {"in the perfect crystal": {"migration_barrier_eV": {"r²SCAN": 0.53, "PBEsol": 0.54, "RPBE": 0.47}}, "along [1-10]": {"migration_barrier_eV": {"r²SCAN": 1.94, "PBEsol": 1.84, "RPBE": 1.74}}, "along [22-1]": {"migration_barrier_eV": {"r²SCAN": 4.43, "PBEsol": 4.3, "RPBE": 3.99}}, "segregation_energy_eV_negative_if_bound": {"r²SCAN": -3.94, "PBEsol": -3.82, "RPBE": -3.44}, "easiest_top_over_the_lowest_state_in_the_perfect_crystal_eV": {"r²SCAN": -2.0, "PBEsol": -1.99, "RPBE": -1.71}, "easiest_direction_less_the_perfect_crystal_eV": {"r²SCAN": 1.41, "PBEsol": 1.29, "RPBE": 1.26}, "agreement": "The methods agree on the sign. In r²SCAN, PBEsol and RPBE the migration barrier is higher along the boundary. They span 0.15 eV, or 11% of the largest.", "with_the_segregation_energy_counted": {"about": "That difference plus the segregation energy is the change in the activation energy of the flux that this defect carries, while it's dilute and in equilibrium with the perfect crystal. A strongly bound one soon fills its sites, and then gains less. Another defect may carry more.", "easiest_direction_less_the_perfect_crystal_eV": {"r²SCAN": -2.53, "PBEsol": -2.53, "RPBE": -2.18}, "agreement": "The methods agree on the sign. In r²SCAN, PBEsol and RPBE that flux has a lower activation energy along the boundary. They span 0.35 eV, or 14% of the largest."}, "log10_rates": {"about": "The common logarithm of (kT/h) exp(−E/kT), per second, with that migration barrier as E. The prefactor is assumed, and entropies and correlation are left out, so it may be off by a few powers of ten. It's for a defect that is already there.", "at_100_C": {"easiest direction": {"r²SCAN": -13.3, "PBEsol": -12.0, "RPBE": -10.6, "spread": 2.7}, "perfect crystal": {"r²SCAN": 5.7, "PBEsol": 5.6, "RPBE": 6.5, "spread": 0.9}}, "at_400_C": {"easiest direction": {"r²SCAN": -1.4, "PBEsol": -0.6, "RPBE": 0.1, "spread": 1.5}, "perfect crystal": {"r²SCAN": 9.2, "PBEsol": 9.1, "RPBE": 9.6, "spread": 0.5}}}}, "structures": {"of": "Ni in place of Si, with one Si vacancy, at the boundary, relaxed in r²SCAN", "cell_A": [[6.8128, -5.9878, 0.0], [6.8128, 5.9878, 0.0], [0.0, 0.0, 24.0096]], "boundary_at_z_A": 12.0, "symbols": "W W W W W W Si Si Si Si Si Si Si Si Si Si Si Si Si Si Si Si Si Si W W W W W W W W W W W W W W W W W W W W W W W W W W W W W W W W W W W W W W W W W W Si Si Si Si Si Si Si Si Si Si Si Si Si Si Si Si Si Si Si Si Si Si Si Si Si Si Si Si Si Si Si Si Si Si Si Si Si Si Si Si Si Si Si Si Si Si Si Si Si Si Si Si Si Si Si Si Si Si Si Si Si Si Si Si Si Si Si Si Si Si Si Si Si Si Si Si Ni", "lowest_form_A": [[0.14, 4.98, 0.59], [4.12, 0.9, 22.95], [4.68, 4.98, 0.59], [8.66, 0.9, 22.95], [9.22, 4.98, 0.59], [13.2, 0.9, 22.95], [0.85, 2.56, 0.21], [2.73, 1.5, 1.09], [2.54, 4.21, 1.71], [1.9, 0.11, 22.13], [-0.33, 3.46, 22.42], [2.28, 4.47, 23.36], [5.39, 2.56, 0.21], [7.27, 1.5, 1.09], [7.08, 4.21, 1.71], [6.44, 0.11, 22.13], [4.22, 3.46, 22.42], [6.82, 4.47, 23.36], [9.93, 2.56, 0.21], [11.82, 1.5, 1.09], [11.62, 4.21, 1.71], [10.98, 0.11, 22.13], [8.76, 3.46, 22.42], [11.36, 4.47, 23.36], [0.36, 0.76, 2.12], [2.56, 2.48, 3.58], [0.28, 4.2, 5.08], [-2.01, 5.93, 6.56], [2.52, 1.67, 8.05], [0.2, 3.37, 9.54], [-2.03, 5.18, 11.0], [2.35, 0.8, 12.51], [2.03, 5.2, 14.09], [-0.24, 3.48, 15.56], [2.0, 1.77, 17.02], [4.26, 0.05, 18.52], [-0.31, 4.34, 20.02], [1.98, 2.63, 21.49], [4.91, 0.75, 2.12], [7.1, 2.48, 3.58], [4.83, 4.2, 5.07], [2.53, 5.93, 6.57], [7.07, 1.66, 8.06], [4.76, 3.38, 9.46], [2.5, 5.12, 11.08], [6.8, 1.01, 12.58], [6.5, 5.22, 14.12], [4.3, 3.46, 15.57], [6.54, 1.76, 17.07], [8.8, 0.06, 18.52], [4.23, 4.34, 20.03], [6.52, 2.63, 21.5], [9.45, 0.75, 2.12], [11.64, 2.48, 3.59], [9.37, 4.2, 5.07], [7.08, 5.93, 6.55], [11.6, 1.66, 8.07], [9.3, 3.38, 9.52], [7.12, 5.13, 10.98], [11.31, 0.87, 12.58], [11.13, 5.22, 14.06], [8.84, 3.46, 15.59], [11.09, 1.77, 17.04], [13.34, 0.06, 18.53], [8.78, 4.34, 20.03], [11.07, 2.63, 21.49], [0.27, 3.32, 2.61], [0.31, 5.9, 3.09], [2.56, 5.07, 4.12], [0.28, 1.63, 4.57], [2.54, 0.79, 5.59], [2.54, 3.36, 6.07], [0.26, 2.52, 7.09], [0.24, 5.09, 7.58], [2.5, 4.24, 8.59], [0.24, 0.81, 9.01], [0.23, 5.92, 10.12], [2.51, 2.58, 10.54], [-0.04, 1.57, 11.38], [-0.33, 4.55, 12.87], [-0.18, 1.74, 13.69], [2.11, 2.62, 14.49], [2.02, -0.0, 14.97], [-0.25, 0.91, 16.08], [2.0, 4.33, 16.51], [-0.28, 5.19, 17.54], [-0.28, 2.63, 18.01], [1.98, 3.47, 19.04], [1.98, 0.9, 19.52], [-0.3, 1.75, 20.51], [1.93, 5.21, 20.97], [4.81, 3.32, 2.6], [4.86, 5.9, 3.09], [7.11, 5.07, 4.12], [4.82, 1.63, 4.57], [7.08, 0.78, 5.6], [7.08, 3.36, 6.06], [4.8, 2.52, 7.08], [4.79, 5.1, 7.55], [7.05, 4.24, 8.55], [4.79, 0.81, 9.01], [4.75, 5.87, 10.1], [6.93, 2.59, 10.52], [4.66, 1.72, 11.38], [4.28, 4.38, 12.97], [4.4, 1.78, 13.66], [6.52, 2.59, 14.7], [6.6, 0.02, 15.05], [4.27, 0.88, 16.07], [6.56, 4.35, 16.54], [4.27, 5.2, 17.55], [4.26, 2.62, 18.03], [6.52, 3.47, 19.06], [6.52, 0.9, 19.54], [4.24, 1.75, 20.51], [6.48, 5.21, 20.97], [9.36, 3.31, 2.61], [9.4, 5.9, 3.09], [11.65, 5.07, 4.12], [9.36, 1.63, 4.57], [11.62, 0.79, 5.6], [11.62, 3.36, 6.07], [9.34, 2.51, 7.08], [9.34, 5.09, 7.55], [11.59, 4.24, 8.59], [9.32, 0.8, 9.03], [9.3, 5.96, 10.05], [11.52, 2.63, 10.62], [9.21, 1.64, 11.36], [9.56, 4.32, 12.09], [7.53, 3.42, 12.8], [9.05, 1.68, 13.73], [11.16, 2.71, 14.45], [11.09, 0.03, 15.06], [8.83, 0.89, 16.09], [11.1, 4.32, 16.51], [8.82, 5.2, 17.52], [8.81, 2.64, 18.01], [11.06, 3.47, 19.04], [11.06, 0.91, 19.52], [8.78, 1.75, 20.51], [11.02, 5.21, 20.97], [1.25, 3.14, 12.36]], "top_of_the_easiest_route_A": [[0.14, 4.98, 0.59], [4.12, 0.9, 22.95], [4.68, 4.98, 0.59], [8.66, 0.9, 22.95], [9.22, 4.98, 0.59], [13.2, 0.9, 22.95], [0.85, 2.56, 0.21], [2.73, 1.5, 1.09], [2.54, 4.21, 1.71], [1.9, 0.11, 22.13], [-0.33, 3.46, 22.42], [2.28, 4.47, 23.36], [5.39, 2.56, 0.21], [7.27, 1.5, 1.09], [7.08, 4.21, 1.71], [6.44, 0.11, 22.13], [4.22, 3.46, 22.42], [6.82, 4.47, 23.36], [9.93, 2.56, 0.21], [11.82, 1.5, 1.09], [11.62, 4.21, 1.71], [10.98, 0.11, 22.13], [8.76, 3.46, 22.42], [11.36, 4.47, 23.36], [0.37, 0.75, 2.11], [2.56, 2.48, 3.57], [0.29, 4.2, 5.06], [-2.0, 5.92, 6.54], [2.53, 1.65, 8.03], [0.22, 3.35, 9.45], [-1.97, 5.14, 11.03], [2.26, 0.78, 12.53], [2.0, 5.25, 14.17], [-0.24, 3.48, 15.54], [1.99, 1.76, 17.06], [4.25, 0.06, 18.53], [-0.31, 4.34, 20.03], [1.98, 2.63, 21.5], [4.91, 0.75, 2.11], [7.11, 2.48, 3.57], [4.83, 4.2, 5.06], [2.54, 5.93, 6.53], [7.07, 1.66, 8.04], [4.76, 3.35, 9.44], [2.54, 5.15, 10.96], [6.78, 0.98, 12.6], [6.5, 5.22, 14.12], [4.29, 3.47, 15.59], [6.53, 1.77, 17.09], [8.79, 0.06, 18.55], [4.23, 4.34, 20.04], [6.52, 2.63, 21.5], [9.45, 0.75, 2.11], [11.65, 2.48, 3.58], [9.37, 4.2, 5.06], [7.08, 5.92, 6.54], [11.61, 1.66, 8.05], [9.31, 3.38, 9.51], [7.11, 5.12, 10.99], [11.33, 0.87, 12.57], [11.14, 5.22, 14.08], [8.83, 3.46, 15.6], [11.09, 1.78, 17.05], [13.33, 0.06, 18.54], [8.77, 4.34, 20.04], [11.06, 2.64, 21.5], [0.27, 3.31, 2.6], [0.32, 5.9, 3.08], [2.57, 5.06, 4.11], [0.29, 1.62, 4.56], [2.55, 0.78, 5.57], [2.55, 3.36, 6.05], [0.26, 2.52, 7.06], [0.26, 5.08, 7.55], [2.5, 4.25, 8.55], [0.23, 0.79, 8.99], [0.27, 5.9, 10.09], [2.45, 2.56, 10.47], [0.1, 1.66, 11.38], [-0.15, 4.43, 12.94], [-0.14, 1.74, 13.67], [2.04, 2.59, 14.65], [2.03, -0.02, 14.99], [-0.26, 0.91, 16.09], [2.0, 4.35, 16.55], [-0.29, 5.2, 17.55], [-0.28, 2.63, 18.03], [1.97, 3.47, 19.06], [1.97, 0.9, 19.54], [-0.3, 1.75, 20.52], [1.93, 5.21, 20.98], [4.81, 3.31, 2.6], [4.86, 5.9, 3.08], [7.11, 5.06, 4.11], [4.83, 1.62, 4.56], [7.09, 0.78, 5.58], [7.09, 3.35, 6.05], [4.8, 2.51, 7.06], [4.8, 5.09, 7.54], [7.05, 4.23, 8.54], [4.8, 0.78, 9.0], [4.78, 5.88, 10.08], [6.92, 2.58, 10.52], [4.63, 1.67, 11.35], [4.23, 4.45, 13.04], [4.36, 1.76, 13.66], [6.5, 2.6, 14.7], [6.56, 0.04, 15.07], [4.27, 0.89, 16.08], [6.56, 4.35, 16.55], [4.26, 5.2, 17.56], [4.25, 2.63, 18.05], [6.51, 3.48, 19.07], [6.51, 0.9, 19.55], [4.24, 1.75, 20.52], [6.47, 5.21, 20.98], [9.36, 3.31, 2.6], [9.4, 5.9, 3.08], [11.65, 5.06, 4.11], [9.37, 1.63, 4.56], [11.63, 0.78, 5.58], [11.63, 3.35, 6.06], [9.35, 2.51, 7.07], [9.35, 5.08, 7.54], [11.6, 4.23, 8.58], [9.34, 0.8, 8.99], [9.31, 5.93, 10.04], [11.56, 2.59, 10.59], [9.22, 1.63, 11.34], [9.56, 4.32, 12.09], [7.52, 3.41, 12.79], [9.05, 1.69, 13.72], [11.16, 2.71, 14.46], [11.1, 0.06, 15.09], [8.82, 0.92, 16.11], [11.08, 4.33, 16.51], [8.81, 5.2, 17.54], [8.8, 2.64, 18.02], [11.06, 3.48, 19.05], [11.05, 0.91, 19.53], [8.78, 1.76, 20.52], [11.01, 5.21, 20.98], [2.29, 3.32, 12.56]]}, "run_times": ["search for forms and paths on the learned potential PET-MAD (143 atoms): 6,827 s on 16 vCPUs (AMD EPYC).", "r²SCAN relaxations of forms, paths and saddles in the DFT code, 16 runs (143 atoms): 13 to 192 s each on one H100.", "force constants on the learned potential PET-MAD, from which DFT's optimiser starts, 15 runs (143 atoms): 44 to 241 s each on 8 vCPUs (AMD EPYC, Intel Xeon).", "search for forms and paths on the learned potential PET-MAD, 11 runs (80 to 143 atoms): 3 to 403 s each on 8 vCPUs (AMD EPYC, Intel Xeon).", "r²SCAN single point, with a search for lower electronic states, in the DFT code, 22 runs (80 to 432 atoms): 21 to 70 s each on one H100.", "PBEsol stresses of the perfect crystal, for its lattice, in the DFT code (3 atoms): 22 s on 16 vCPUs (AMD EPYC).", "PBEsol single point, with a search for lower electronic states, in the DFT code, 7 runs (143 to 432 atoms): 16 to 34 s each on one H100.", "RPBE stresses of the perfect crystal, for its lattice, in the DFT code (3 atoms): 25 s on 16 vCPUs (AMD EPYC).", "RPBE single point, with a search for lower electronic states, in the DFT code, 7 runs (143 to 432 atoms): 18 to 37 s each on one H100.", "r²SCAN relaxations of forms, paths and saddles in the DFT code, 9 runs (80 atoms): 364 to 2,047 s each on 8 vCPUs (AMD EPYC, AMD EPYC 9755, Intel Xeon 6975P-C).", "PBEsol single point, with a search for lower electronic states, in the DFT code, 5 runs (80 to 81 atoms): 102 to 208 s each on 8 vCPUs (AMD EPYC, AMD EPYC 9755).", "RPBE single point, with a search for lower electronic states, in the DFT code, 5 runs (80 to 81 atoms): 143 to 335 s each on 8 vCPUs (AMD EPYC 9755, Intel Xeon Platinum 8259CL).", "r²SCAN single point, with a search for lower electronic states, in the DFT code (81 atoms): 254 s on 8 vCPUs (AMD EPYC).", "r²SCAN relaxation (80 atoms): 259 s on 8 vCPUs (AMD EPYC 9755).", "r²SCAN relaxation (431 atoms): 53 s on one H100."]}